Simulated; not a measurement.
{"capacitor": "A film of polar (Pca2₁) Hf₀.₅Zr₀.₅O₂ (001), 6 cation planes thick, at the polar bulk's lattice, between Ti-ended TiN(111) electrodes", "model": "It's a periodic stack at 0 K, which starts as one domain with abrupt, coherent interfaces, though the search may move their outermost anions. One slab of the electrode joins the film's top to the next image's bottom, which shorts the capacitor. The cell's area is 79.2 Å², each plane has 6 of the film's cations, and the electrodes are strained onto it. The alloy is one ordered arrangement, with the same composition in every layer, so its gap can differ from a random alloy's. Unless a change is named, the film starts stoichiometric, with each face ending in half of a plane of O, one for each outermost cation. Polarisation is counted from the cubic fluorite's, with every O kept between its two planes of cations.", "method": "Plane-wave PAW DFT in VASP 6.6.1 at 520 eV, with 2 irreducible k-points, Gaussian smearing of 0.15 eV and no spin. For each face the learned potential PET-MAD proposed structures, from a basin-hopping search of the registry and the outermost atoms' places, at one orientation of the electrode. Where it found several low ones, they were ranked by three DFT steps each, in a film of 6 cation planes whose middle was held as in the bulk. The whole stack's atoms and its third cell vector were then relaxed in r²SCAN+rVV10, with PET-MAD proposing the steps. Every other method is a single point on that structure. A barrier is the distance from the Fermi level to the film's band edge, extrapolated to its outermost cations along the straight line of the electrostatic potential at its middle's atoms, whose slope is the field. In a polar (001) fluorite that line is fitted with a tail from each face, which falls to 31% a plane, so its field is the one that the middle would have without the faces' distortions. r²SCAN+rVV10's edges are those of a crystal that repeats the film's middle, on a Γ-centred mesh and without spin–orbit coupling. Each other method's edges are those, moved by its difference from r²SCAN+rVV10 in the bulk. r²SCAN+rVV10, PBEsol, LDA and RPBE, whose gaps are too small, are each self-consistent in the whole stack. The values with HSE06's edges keep r²SCAN+rVV10's potential and Fermi level in the stack. The polarisation is the Berry phase of the crystal that repeats the middle, and the displacement field adds the electrons' response to the film's field, by PBEsol's optical permittivity. A layer's offset is null where it lacks a fifth or more of the bulk's anions. A contact is a pair within 1.2 times the sum of its covalent radii, and isn't a bond where anions lie between two metals.", "known_errors": "These ideal interfaces miss our marks against measured ones, which are rough, oxidised and full of defects. Our 52 barriers with HSE06's edges are a mean of 0.6 eV (28%) off, counting three that we couldn't calculate as wholly wrong, and their changes between electrodes 0.47 eV (94%), with 71% of signs right. In GaN the Fermi level always came out too near the valence band, by up to 1.2 eV. In our own tests, HSE06 in the whole stack differed from its edges alone by a mean of 0.15 eV, and by up to 0.7 (25%). An electrode twice as thick moved two stacks' barriers by up to 0.07 eV (3%), and Quantum ESPRESSO matched VASP's PBEsol barriers to a mean of 0.01 eV (under 1%). The barriers' changes on switching also miss our mark. Eight are a mean of 0.7 eV (130%) from measured ones, which is worse than guessing no change. SrRuO₃'s screening length on BaTiO₃ is 2.1 and 3.4 times two measured ones. An electrode twice as thick moved two stacks' changes by 0.05 eV (14 and 10%). Faces of nearly the same energy can have very different barriers, and the search can miss a lower one. Between HfO₂, Hf₀.₅Zr₀.₅O₂ and ZrO₂ on one electrode, beyond the usual shift between those films, 30% of the barriers differed by over 0.25 eV (14% of their mean), and the worst by 2.5 eV, which can reverse the change on switching. So such a difference may come from the face that was found, and not from the film or electrode.", "numerical_checks": "The relaxation took 14 DFT points, and left a largest force of 0.037 eV/Å. A single point with spin ended with moments of up to 0.27 µB, on Ti, and an energy 0.104 eV a cell lower.", "doubts": ["Some of these results are doubtful; see the notes after them."], "the_film's_bulk": {"lattice": "stress-free", "atoms_in_its_cell": 12, "that_cell's_r²SCAN+rVV10_edges_A": [5.245, 5.035, 5.057], "angles_deg": [90.0, 90.0, 90.0], "gaps_eV": {"r²SCAN+rVV10": 4.59, "PBEsol": 4.03, "LDA": 3.97, "RPBE": 4.14, "TASK": 5.33, "HSE06": 5.75}, "the_polar_phase's_r²SCAN+rVV10_polarisation_across_the_film_uC_per_cm2": 54.7, "its_PBEsol_optical_permittivity": 5.22}, "the_electrodes": {"crystal": "rock-salt TiN", "face": "Ti-ended TiN(111)", "r²SCAN+rVV10_bulk_a_b_c_A": [4.222, 4.222, 4.222], "principal_strains_to_fit_the_film_percent": [1.4, 1.2], "atomic_planes": 7, "atoms_in_its_first_plane": {"Ti": 10}}, "polarised_upwards": {"outcome": "It stays polar, with 83% of the bulk's polarisation across its middle, though at a face it became distorted.", "between_the_outermost_cation_planes_A": 12.39, "r²SCAN+rVV10_in_the_middle": {"upward_polarisation_of_its_structure_at_no_field_uC_per_cm2": 45.2, "strain_across_the_film_percent": 0.3}, "r²SCAN+rVV10_cation_planes_from_the_bottom": {"height_A": [0.0, 2.49, 5.03, 7.57, 10.08, 12.39], "cations'_offset_above_their_layer's_anions_A": [null, 0.24, 0.25, 0.25, 0.17, null], "that_offset_in_the_bulk_A": [0.29, 0.29, 0.29, 0.29, 0.29, 0.29], "states_at_the_Fermi_level_per_eV_and_cation": [0.24, 0.015, 0.0032, 0.013, 0.054, 0.32], "nearest_phase_of_each_pair_of_neighbouring_layers": ["polar upwards", "polar upwards", "polar upwards", "polar upwards", "distorted"], "cations'_mean_Bader_charge_e": [2.18, 2.67, 2.67, 2.64, 2.54, 1.97]}, "r²SCAN+rVV10_interfaces": {"bottom": {"outermost_cations_to_the_electrode's_first_plane_A": 2.76, "that_plane's_buckling_A": 0.18, "outermost_non-metals'_heights_beyond_those_cations_A": {"O": [1.38, 1.43, 1.47, 1.49, 1.62, 1.66]}, "contacts_from_the_film_to_the_electrode": [{"pair": "O–Ti", "per_nm2": 22.7, "shortest_and_mean_A": [2.08, 2.16]}, {"pair": "Zr–Ti", "per_nm2": 13.9, "shortest_and_mean_A": [2.88, 3.46]}, {"pair": "Hf–Ti", "per_nm2": 12.6, "shortest_and_mean_A": [2.9, 3.39]}], "Bader_charge_of_the_electrode's_nearer_half_e_per_nm2": 6.07, "outermost_non-metals'_mean_Bader_charges_e": {"O": -1.4}, "search": "PET-MAD relaxed 192 structures, and DFT tried 4. In J/m² over the chosen one they had 0.05, 0.00, 0.08, 0.08 in r²SCAN+rVV10, roughly, and -0.01, 0.00, 0.02, 0.09 on PET-MAD."}, "top": {"outermost_cations_to_the_electrode's_first_plane_A": 2.64, "that_plane's_buckling_A": 0.21, "outermost_non-metals'_heights_beyond_those_cations_A": {"O": [1.26, 1.27, 1.29, 1.29, 1.45, 1.55]}, "contacts_from_the_film_to_the_electrode": [{"pair": "O–Ti", "per_nm2": 22.7, "shortest_and_mean_A": [2.08, 2.18]}, {"pair": "Hf–Ti", "per_nm2": 12.6, "shortest_and_mean_A": [2.86, 3.27]}, {"pair": "Zr–Ti", "per_nm2": 12.6, "shortest_and_mean_A": [2.87, 3.31]}], "the_film_is_reconstructed_here": "Its atoms under the outermost cations lie up to 0.9 Å from the bulk's sites.", "Bader_charge_of_the_electrode's_nearer_half_e_per_nm2": 5.9, "outermost_non-metals'_mean_Bader_charges_e": {"O": -1.41}, "search": "PET-MAD relaxed 192 structures, and DFT tried 4. In J/m² over the chosen one they had 0.00, 0.08, 0.08, 0.11 in r²SCAN+rVV10, roughly, and 0.00, 0.01, 0.04, 0.08 on PET-MAD."}}, "r²SCAN+rVV10_structure": {"formula": "O72Hf18Zr18Ti40N30", "cell_A": [[5.245, 0.0, 0.0], [0.005, 15.105, 0.0], [0.934, -7.669, 24.869]], "only_these_atoms_are_printed": "those from 0.7 Å inside the outermost cations' planes to 3.7 Å outside", "atoms_x_y_z_A": "Ti 3.39 12.06 -2.86; Ti 0.77 10.56 -2.83; Ti 0.72 13.59 -2.83; Ti 3.25 15.07 -2.76; Ti 0.74 4.53 -2.76; Ti 3.38 2.94 -2.74; Ti 0.65 1.50 -2.72; Ti 3.35 6.01 -2.71; Ti 3.30 9.07 -2.70; Ti 0.74 7.53 -2.68; O 1.67 12.10 -1.66; O 4.30 10.66 -1.62; O 1.43 15.02 -1.49; O 4.20 1.33 -1.47; O 4.10 13.58 -1.43; O 1.46 9.12 -1.38; Hf 5.09 14.98 -0.05; Zr 2.56 2.39 -0.04; Zr 2.54 7.48 -0.02; Hf 5.18 4.90 0.00; Hf 5.20 9.83 0.03; Zr 2.62 12.49 0.08; Zr 2.27 15.02 12.22; Hf 0.01 7.21 12.37; Hf 5.17 2.50 12.40; Zr 2.61 4.84 12.40; Hf 5.15 12.19 12.41; Zr 2.60 9.94 12.52; O 3.46 2.86 13.65; O 0.82 10.61 13.66; O 0.90 1.18 13.68; O 3.47 11.86 13.68; O 0.79 13.44 13.84; O 3.38 14.94 13.93; Ti 4.29 4.39 14.91; Ti 1.64 5.95 14.95; Ti 1.75 2.88 14.96; Ti 4.31 10.40 14.99; Ti 1.59 8.98 15.03; Ti 4.24 7.42 15.04; Ti 4.25 1.36 15.06; Ti 1.70 11.94 15.06; Ti 4.26 13.44 15.10; Ti 1.63 14.95 15.13; N 5.15 5.91 16.06; N 2.49 7.44 16.08"}}, "notes_on_the_results": {"doubts": ["The film is too thin to have a bulk-like middle, so no barrier or field is given, and its polarisation is rough."]}, "run_times": ["r²SCAN+rVV10 relaxation of the film's bulk crystal in VASP (12 atoms): 974 s on 32 vCPUs (AMD EPYC).", "r²SCAN+rVV10, PBEsol, LDA, RPBE, TASK band edges of the film's bulk crystal in VASP (12 atoms): 110 s on 32 vCPUs (AMD EPYC).", "HSE06 band edges of the film's bulk crystal in VASP (12 atoms): 2,856 s on 32 vCPUs (AMD EPYC).", "r²SCAN+rVV10 Berry phases and PBEsol optical permittivity of the film's bulk crystal in VASP (12 atoms): 1,084 s on 32 vCPUs (AMD EPYC).", "r²SCAN+rVV10 relaxation of an electrode's bulk crystal in VASP (8 atoms): 752 s on 16 vCPUs (AMD EPYC).", "search for an interface's structure with the learned potential PET-MAD, 2 runs (142 atoms): 795 to 835 s each on 32 vCPUs (AMD EPYC).", "first relaxation of a capacitor with the learned potential PET-MAD, 7 runs (178 atoms): 22 to 47 s each on 8 vCPUs (AMD EPYC).", "r²SCAN+rVV10 relaxation of a capacitor in VASP, with steps from PET-MAD, 9 runs (178 atoms): 3,230 to 6,243 s each on 32 vCPUs (AMD EPYC, Intel Xeon).", "r²SCAN+rVV10 single point of a capacitor in VASP, with Bader charges by critic2 (178 atoms): 1,588 s on 32 vCPUs (AMD EPYC).", "PBEsol, LDA, RPBE single points of a capacitor in VASP (178 atoms): 1,937 s on 32 vCPUs (AMD EPYC).", "PBEsol single point of a capacitor in VASP (178 atoms): 1,766 s on 32 vCPUs (AMD EPYC).", "r²SCAN+rVV10 single point of a capacitor with spin in VASP (178 atoms): 3,474 s on 32 vCPUs (AMD EPYC).", "TASK single point of a capacitor in VASP (178 atoms): 1,564 s on 32 vCPUs (AMD EPYC).", "r²SCAN+rVV10 band edges and Berry phase of a crystal that repeats the film's middle in VASP (12 atoms): 96 s on 32 vCPUs (AMD EPYC)."]}